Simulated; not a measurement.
{"formula": "SnS2", "space_group": "Fd-3m", "property": "point defect", "of": {"defect": "Nd on Sn's site"}, "method": {"name": "r²SCAN supercell at one k-point, searched from several starting structures in PBEsol, corrected for its size, and set against HSE06's band edges, with the 4f electrons of Nd held in the core, as many as Nd³⁺ has", "program": "VASP 6.6.1, with our DFT code for the band edges and the permittivity, and pydefect 0.10.1 for the correction", "known_error": "This sort of defect wasn't checked systematically, but donors' levels deeper than 0.1 eV were 0.4 eV from measured ones on average, and anion vacancies' 0.6 eV; any level at which the 4f shell of Nd gains or loses an electron is missing, and so is any charge that needs one; formation energies were 0.5 eV off for Schottky and Frenkel pairs, nearly all in halides, and a like calculation of neutral oxygen vacancies was 0.8 eV off."}, "notes": ["Charges from +1 to −1 were calculated, in a supercell of 48 atoms whose images lie 10.4 Å apart. There, at one mean-value k-point, away from Γ, VASP relaxed ten defect structures with PBEsol, and then, with r²SCAN, the best at each charge that the defect held. A relaxation stops, often at its first step in the second functional, once it is predicted to gain under 4 meV more in the first or 8 meV in the second, and that gain is counted. One that runs out of steps may have up to 50 meV left. The size correction (after Kumagai and Oba) uses a static permittivity of 12.6.", "The 4f electrons of Nd are held in the core, so any band edge, level or trapping that they would bring is left out.", "This Nd has no valence electron left to give once the defect's charge is −1, so at +1 the further holes are on the host's atoms. Only the nearest neighbours are listed, so longer bonds may be left out.", "The remaining notes are on the crystal's structure and ground state.", "The gap in r²SCAN is typically 20 to 30% too narrow, by our tests."], "caution": "Some of these results are doubtful; see the notes after them.", "values": {"host_band_gap_eV": 2.08, "stable_charges": [1, -1], "further_charges_may_be_stable": true, "transition_levels": [{"charges": "+1/-1", "above_valence_band_eV": 0.5, "below_conduction_band_eV": 1.57}], "formation_energy_with_fermi_level_at_valence_band_top_eV": {"+1": 1.85, "-1": 2.86}, "formation_energy_with_fermi_level_in_mid_gap_eV": 1.82, "growth_for_these_energies": {"favours_the_defect": "most", "chemical_potentials_from_elements_at_0_K_eV": {"Nd": -5.91, "Sn": -1.3}, "in_equilibrium_with": ["solid NdS₂ from the Materials Project"]}}, "structure": {"origin_choice": 2, "cell": {"a": 10.44}, "sites": [["Sn", "16c", 0, 0, 0], ["S", "32e", 0.2469, 0.2469, 0.2469]], "relaxed_in": "r²SCAN", "starting_structure": "a calculated one from the Materials Project"}, "ground_state": {"method": "r²SCAN", "program": "our DFT code", "energy_above_hull_meV_per_atom": 0, "magnetic_order": "none"}, "notes_on_the_results": {"notes": ["Aligned by the mean electrostatic potential, HSE06's valence-band top lies 0.36 eV below r²SCAN's, and its conduction-band bottom 0.18 eV above r²SCAN's, whose gap is 1.54 eV with the supercell's settings. These values leave out spin–orbit coupling, which hardly changes the ground state's gap. Unless it is said below, a deep level stays put while those edges move, so its depth changes by that edge's shift.", "The level (+1/−1) takes more than one electron at once, but there the charge 0 lies 0.03 eV higher with its hole self-trapped (and its self-interaction taken out), so near that a negative U isn't shown.", "At a charge of −1, it has 6 S at 2.82 Å, where Sn had 6 S at 2.58 Å. At a charge of +1, it has 6 S at 2.66 to 3.20 Å, where Sn had 6 S at 2.58 Å, and lies 1.2 Å off the site, and 3 S atoms have moved 0.7 to 0.8 Å off their sites, and two S have formed a bond of 2.14 Å.", "The following capture's numbers are only for information, and aren't settled, since one of its two states is never stable. At a charge of 0 the defect can capture an electron from the conduction-band bottom, which frees 1.60 eV. The atoms then move, by 7.7 amu^½ Å in mass-weighted distance, and give 0.65 eV to phonons, so the emission peaks at 0.94 eV. Of that relaxation, 0.17 eV is the correction for the cell's size, mostly for the ions' polarisation beyond it. The motion and its forces are only those within the cell. By the forces that set off that motion, the phonons' mean energy is 22 meV, and so the Huang–Rhys factor is 29. That makes the band 0.28 eV wide at half its height in the cold, and 0.45 eV at 300 K. The two states' parabolas cross 0.34 eV up, which is the classical barrier to capture without light. Any error in HSE06's gap passes into these energies. This capture is at the level (0/−1), 0.48 eV above the valence-band top and 1.60 eV below the conduction-band bottom. That isn't among the levels above, since the state at a charge of 0 misses being stable by 0.03 eV where it comes nearest. In that state the hole traps itself. It is shared by two S, which close from 3.84 to 3.35 Å and hold 37% of its orbital each.", "With the Fermi level at the valence-band top, the formation energy is 2.38 eV at a charge of 0. By these runs that charge is never stable.", "Another form of this crystal is 4 meV per atom lower, so this one may be unstable to a distortion that this supercell can't hold."]}, "run_times": {"this_property": ["Our DFT code, HSE06 single point (12 atoms, 3×3×3 k-mesh): 15 s on 16 vCPUs (AMD EPYC).", "Our DFT code, HSE06 single point with band energies (12 atoms, 3×3×3 k-mesh, bands at 1 k-point): 16 s on 16 vCPUs (AMD EPYC).", "Our DFT code, r²SCAN single point with band energies (12 atoms, 4×4×4 k-mesh, bands at 4 k-points): 7 s on 4 vCPUs (Intel Xeon 6975P-C).", "Our DFT code, r²SCAN DFPT Γ-point phonons, permittivity and Born charges with their ground state (12 atoms, 4×4×4 k-mesh, further k-points of its own for the field's response): 62 s on 4 vCPUs (Intel Xeon 6975P-C).", "pydefect, finite-size charge corrections, 15 runs: 2 to 5 s each on 4 vCPUs, summing to 39 s.", "Its runs, timed or not, include those on the perfect crystal, and any on an element, but not those behind its hull of competing phases."]}}